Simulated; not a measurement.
{"formula": "Ti4Co3Ni", "space_group": "R-3m", "property": "orbital make-up of the electronic states", "method": {"name": "r²SCAN, with Löwdin's projections of the states", "program": "our DFT code", "known_error": "In our tests on 61 crystals, our DFT code and VASP agreed within 0.05 eV on a centre and 1 point on a share nine times in ten, but another choice of orbitals often changes a share by 10 to 60% of itself, and typically moves a centre by 0.1 eV, or by 0.3 for an early metal's d and 0.7 for a metal's p."}, "notes": ["Our DFT code projects the states on free atoms' orbitals, made orthogonal by Löwdin's method, and our own script averages over energy, so counts and shares are approximate.", "A shell's centre is the mean energy of the middle 80% of its filled states, over all its element's atoms, and its marks are the means around their 10% and 90% points. Its count includes its share of the bonds, so a formally empty shell has one too.", "Energies are from the Fermi level, and states are counted down to −12 eV, or −17 for Ti 3d. A shell may have gaps between its marks, so its centre is a mean and needn't be a level. Weight in a distant band can pull a mark far out, and the centre too.", "Densities of states are of both spins, and are converged to about 5%, except beside narrow peaks and in dips. Those at the Fermi level are averaged over about 0.1 eV, so beside a steep edge they take in its tail.", "The rest of the states lies in shells that aren't named, such as most elements' outer s, or in no orbital, as between the atoms. Most metals' empty p shells aren't projected on, so their neighbours' counts and shares take in part of that weight.", "The remaining notes are on the crystal's structure and ground state.", "r²SCAN puts the magnetic metals Cr, Fe and Co too low in energy beside many of their compounds, so one that has been made can seem unstable, most of all where that element is among its competing phases.", "r²SCAN can give a metal moments that are too large, or that the real one lacks, and can choose the wrong order."], "structure": {"cell": {"a": 4.233, "c": 20.719}, "sites": [["Ti", "6c", 0, 0, 0.1247], ["Ti", "6c", 0, 0, 0.375], ["Co", "3a", 0, 0, 0], ["Co", "6c", 0, 0, 0.2494], ["Ni", "3b", 0, 0, 0.5]], "relaxed_in": "r²SCAN", "starting_structure": "a calculated one from the Alexandria database"}, "values": {"filled_shells": {"Ti 3d": {"electrons_per_atom": 3.0, "centre_eV": -2.27, "lower_mark_eV": -4.2, "upper_mark_eV": -0.4}, "Co 3d": {"electrons_per_atom": 7.8, "centre_eV": -2.66, "lower_mark_eV": -4.0, "upper_mark_eV": -1.4}, "Ni 3d": {"electrons_per_atom": 8.8, "centre_eV": -2.58, "lower_mark_eV": -3.7, "upper_mark_eV": -1.2}}, "states_at_the_fermi_level_per_eV_per_atom": 0.61, "mean_states_per_eV_per_atom_in_ranges_from_the_fermi_level": {"−1.5 to 0 eV": 0.69, "−0.3 to 0 eV": 0.61, "0 to 0.3 eV": 0.64, "0 to 1.5 eV": 1.3}, "shares_at_the_fermi_level_percent": {"Ti 3d": 59, "Co 3d": 14, "Ni 3d": 9, "the rest": 18}, "states_at_the_fermi_level_per_eV_per_atom_of_its_element": {"Ti 3d": 0.72, "Co 3d": 0.23, "Ni 3d": 0.44}}, "ground_state": {"method": "r²SCAN", "program": "our DFT code", "energy_above_hull_meV_per_atom": 25, "magnetic_order": "ferrimagnetic"}, "notes_on_the_results": {"notes": ["Within 1.5 eV of the Fermi level the density of states, per eV and atom and averaged over about 0.1 eV, is highest (2.42) at +1.25 eV. Within 1.5 eV of the Fermi level it is lowest (0.43) at −1.00 eV."]}, "run_times": {"this_property": ["Our DFT code, r²SCAN single point with density of states (8 atoms, 10×10×10 k-mesh, 18×18×18 k-mesh for the density of states, spin-polarised): 74 s on 16 vCPUs (AMD EPYC)."]}}